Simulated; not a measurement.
{"formula": "BaCu2SbAs", "space_group": "P4/nmm", "property": "relaxed structure and formation energy", "method": {"name": "r²SCAN", "program": "dft", "known_error": "On compounds other than oxides and halides in our tests, it missed measured formation enthalpies by 0.06 eV per atom and volumes by 1.6% on average. Its competing phases and elements may have used any of our builds. Put on one zero, their energies agreed within 0.13 meV per atom in nine of ten, but about one magnetic run in fifty ended in another state."}, "notes": ["A learned potential took the relaxation's first steps, and DFT finished it. No distortion of lower symmetry was looked for, except any that an order of spins or orbitals brings, so the crystal may be unstable against one.", "The values with spin–orbit coupling rest on a further run, with no atom moved. All the others leave it out.", "The hull is built from a list of measured and predicted phases of these elements, in the same method. Most of those were relaxed by a learned potential and then loosely by DFT, which in a few left the potential's cell as it was.", "In our tests the cohesive energies of 22 transition metals missed by 0.4 eV per atom on average, and a compound carries its elements' errors in proportion.", "The states at the Fermi level are averaged over about 0.1 eV.", "A label such as Cu1 counts that element's sites, in the structure's order.", "Our list of phases has no other structure of this formula, so none was compared."], "values": {"formation_energy_eV_per_atom": -0.575, "energy_above_hull_meV_per_atom": 10, "cohesive_energy_eV_per_atom": 3.62, "band_gap_eV": 0.0, "states_at_fermi_level_per_eV_per_atom": 0.38, "unenhanced_sommerfeld_coefficient_mJ_per_K2_per_mol_of_atoms": 0.89, "density_g_per_cm3": 7.01, "volume_Å3_per_atom": 21.84, "magnetic_order": "none", "formation_energy_with_spin_orbit_eV_per_atom": -0.576, "band_gap_with_spin_orbit_eV": 0.0, "states_at_fermi_level_with_spin_orbit_per_eV_per_atom": 0.38, "dimensions_of_bonding": 3, "is_polar": false, "nearest_neighbours_Å": {"Cu–As": 2.53, "Cu–Sb": 2.67, "Ba–As": 3.4}, "neighbours": {"Ba": "4 As at 3.40 Å and 4 Sb at 3.50 Å [1 more Sb at 4.07 Å]", "Cu1": "4 Sb at 2.67 Å and 4 Cu at 3.24 Å", "Cu2": "4 As at 2.53 Å and 1 Sb at 2.76 Å [CuAs₄, all to one side, with angles of 80 and 130°]", "Sb": "5 Cu (4 at 2.67 and 1 at 2.76 Å) and 4 Ba at 3.50 Å [1 more Ba at 4.07 Å]", "As": "4 Cu at 2.53 Å and 4 Ba at 3.40 Å [AsCu₄Ba₄ triangular dodecahedron]"}, "shortest_distances_of_other_pairs_Å": {"Ba–Cu": 3.53}, "lowest_mixture_of_other_formulas": [{"formula": "BaCu2Sb2", "space_group": "C2/m", "share_of_atoms": 0.5, "formation_energy_eV_per_atom": -0.549, "structure_is_by_analogy": true}, {"formula": "Ba2Cu3As4", "space_group": "Ibam", "share_of_atoms": 0.45, "formation_energy_eV_per_atom": -0.692, "structure_is_by_analogy": true}, {"formula": "Cu", "share_of_atoms": 0.05}], "energy_above_that_mixture_meV_per_atom": 10}, "structure": {"origin_choice": 2, "cell": {"a": 4.579, "c": 10.418}, "sites": [["Ba", "2c", 0.25, 0.25, 0.2585], ["Cu", "2a", 0.75, 0.25, 0], ["Cu", "2c", 0.25, 0.25, 0.6035], ["Sb", "2c", 0.25, 0.25, 0.8681], ["As", "2b", 0.75, 0.25, 0.5]], "relaxed_in": "r²SCAN", "before_relaxation": {"source": "a calculated one from the Open Quantum Materials Database", "space_group": "P4/nmm", "origin_choice": 2, "cell": {"a": 4.606, "c": 10.507}, "sites": [["Ba", "2c", 0.25, 0.25, 0.2583], ["Cu", "2a", 0.75, 0.25, 0], ["Cu", "2c", 0.25, 0.25, 0.6066], ["Sb", "2c", 0.25, 0.25, 0.8676], ["As", "2b", 0.75, 0.25, 0.5]]}}, "notes_on_the_results": {"notes": ["Through its 4 As, Ba shares a face with 1 Cu, edges with 4 Ba and 4 Cu, and corners with 4 Ba (Ba–As–Ba 85°) and 4 Cu. Through its 4 As, Cu2 shares a face with 1 Ba, edges with 4 Ba and 4 Cu, and corners with 4 Ba and 4 Cu (Cu–As–Cu 130°). That count leaves out Sb.", "The formation energy is relative to bcc Ba, fcc Cu, rhombohedral Sb and black As (not its usual form).", "No lower state came from starting with parallel spins."]}, "run_times": {"relaxation_and_ground_state": ["The learned potential PET-MAD, first guess at the structure, which DFT may not use (10 atoms): 17 s on 4 vCPUs (AMD EPYC).", "r²SCAN single point, 5 runs (10 atoms): from 11 s (75 k-points, spin-polarised) to 17 s (384 k-points) on 4 vCPUs (AMD EPYC), summing to 67 s.", "r²SCAN relaxation (10 atoms, 192 k-points, 6 steps): 10 s on 16 vCPUs (AMD EPYC).", "r²SCAN single point with band energies (10 atoms, 196 k-points, bands at 121 k-points): 12 s on 16 vCPUs (AMD EPYC).", "r²SCAN single point with density of states (10 atoms, 147 k-points, 1,176-point k-mesh for the density of states): 13 s on 16 vCPUs (AMD EPYC).", "r²SCAN+SOC single point with density of states (10 atoms, 147 k-points, 1,176-point k-mesh for the density of states): 48 s on 16 vCPUs (AMD EPYC).", "Together these used 28 vCPU-minutes."]}}